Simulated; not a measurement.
{"series": "Monolayers with Na as an adatom", "what_changes": "the host", "about": "These values are gathered from the members' own records, and the series may have further members that aren't given here. A pair of members is compared in the methods that have both. The methods disagree on it if two put it in opposite orders, each by more than any stated margin, and it's otherwise too close to tell if one is within that margin. Signs are counted likewise. A percentage is null where the mean size is within the margin. Agreement between methods doesn't show that they're right.", "quantities": [{"quantity": "the neutral defect's formation energy, with every element from its own phase, in eV", "methods_and_checks": ["Plane-wave DFT, of single defects or pairs in free-standing monolayers, in cells of 72 to 252 sites at Γ, with no spin–orbit coupling. Each charge's lowest shape and spin was searched for, and charged cells are corrected to a lone defect. HSE06, r²SCAN+rVV10 and rev-vdW-DF2 are relaxed on their own lattices. The screened hybrid, whose exact exchange follows the sheet's screening, is a single point on HSE06's structure. X_Y is X on a site of Y, v a vacancy, ad an adatom and i an interstitial. The levels missed their lab check, by about 15% of the gap against 12 that were measured on substrates, and ordered those no better than chance. HSE06's type of doping was right in 24 of 26 cases. No formation energy was checked against a measurement."], "members": [{"member": "Na_ad in MoS₂", "note": "A carrier spreads over the cell, so this value depends on the cell's size. In r²SCAN+rVV10 it moves by +0.20 eV from Γ to the zone's boundary.", "HSE06": -0.18, "r²SCAN+rVV10": -0.47, "rev-vdW-DF2": -0.28}, {"member": "Na_ad in WS₂", "note": "A carrier spreads over the cell, so this value depends on the cell's size. In r²SCAN+rVV10 it moves by +0.24 eV from Γ to the zone's boundary.", "HSE06": 0.25, "r²SCAN+rVV10": -0.04, "rev-vdW-DF2": 0.06}, {"member": "Na_ad in WSe₂", "note": "The defect overlaps its images, so this value depends on the cell's size. In r²SCAN+rVV10 it moves by +0.14 eV from Γ to the zone's boundary. In r²SCAN+rVV10 and r²SCAN+rVV10 in the large cell a carrier spreads over the cell, unlike in HSE06.", "HSE06": 0.51, "r²SCAN+rVV10": 0.24, "rev-vdW-DF2": 0.26}, {"member": "Na_ad in MoSe₂", "note": "The defect overlaps its images, so this value depends on the cell's size. In r²SCAN+rVV10 it moves by +0.12 eV from Γ to the zone's boundary. In r²SCAN+rVV10 a carrier spreads over the cell, unlike in HSE06.", "HSE06": 0.12, "r²SCAN+rVV10": -0.14, "rev-vdW-DF2": 0.02}, {"member": "Na_ad in MoTe₂", "HSE06": 0.01, "r²SCAN+rVV10": -0.07, "rev-vdW-DF2": 0.08}, {"member": "Na_ad in h-BN", "HSE06": 1.04, "r²SCAN+rVV10": 1.0, "rev-vdW-DF2": 0.87}, {"member": "Na_ad in InSe", "note": "A carrier spreads over the cell, so this value depends on the cell's size. In r²SCAN+rVV10 it moves by +0.32 eV from Γ to the zone's boundary.", "HSE06": -0.27, "r²SCAN+rVV10": -0.39, "rev-vdW-DF2": -0.7}, {"member": "Na_ad in phosphorene", "note": "The defect overlaps its images, so this value depends on the cell's size. In r²SCAN+rVV10 it moves by +0.19 eV from Γ to the zone's boundary.", "HSE06": -0.14, "r²SCAN+rVV10": -0.48, "rev-vdW-DF2": -0.5}, {"member": "Na_ad in HfS₂", "note": "A carrier spreads over the cell, so this value depends on the cell's size. In r²SCAN+rVV10 it moves by +0.06 eV from Γ to the zone's boundary.", "HSE06": -1.03, "r²SCAN+rVV10": -1.32, "rev-vdW-DF2": -1.31}, {"member": "Na_ad in ZrS₂", "note": "A carrier spreads over the cell, so this value depends on the cell's size. In r²SCAN+rVV10 it moves by +0.06 eV from Γ to the zone's boundary.", "HSE06": -1.25, "r²SCAN+rVV10": -1.54, "rev-vdW-DF2": -1.51}, {"member": "Na_ad in ZrSe₂", "note": "A carrier spreads over the cell, so this value depends on the cell's size. In r²SCAN+rVV10 it moves by +0.07 eV from Γ to the zone's boundary.", "HSE06": -1.17, "r²SCAN+rVV10": -1.43, "rev-vdW-DF2": -1.37}, {"member": "Na_ad in PtSe₂", "note": "The defect overlaps its images, so this value depends on the cell's size. In r²SCAN+rVV10 it moves by +0.14 eV from Γ to the zone's boundary.", "HSE06": -0.43, "r²SCAN+rVV10": -0.66, "rev-vdW-DF2": -0.61}, {"member": "Na_ad in PtS₂", "note": "At the charge 0, r²SCAN+rVV10 has another shape or spin than HSE06, and rev-vdW-DF2 starts from that.", "HSE06": -0.63, "r²SCAN+rVV10": -0.86, "rev-vdW-DF2": -0.79}, {"member": "Na_ad in SnS₂", "note": "A carrier spreads over the cell, so this value depends on the cell's size. In r²SCAN+rVV10 it moves by +0.18 eV from Γ to the zone's boundary.", "HSE06": -1.06, "r²SCAN+rVV10": -1.37, "rev-vdW-DF2": -1.46}, {"member": "Na_ad in SnSe₂", "note": "A carrier spreads over the cell, so this value depends on the cell's size. In r²SCAN+rVV10 it moves by +0.18 eV from Γ to the zone's boundary.", "HSE06": -1.25, "r²SCAN+rVV10": -1.49, "rev-vdW-DF2": -1.53}, {"member": "Na_ad in PdSe₂", "HSE06": -0.4, "r²SCAN+rVV10": -0.68, "rev-vdW-DF2": -0.56}, {"member": "Na_ad in GaSe", "note": "A carrier spreads over the cell, so this value depends on the cell's size. In r²SCAN+rVV10 it moves by +0.02 eV from Γ to the zone's boundary. At the charge 0, r²SCAN+rVV10 has another shape or spin than HSE06, and rev-vdW-DF2 starts from that.", "HSE06": 0.46, "r²SCAN+rVV10": 0.33, "rev-vdW-DF2": -0.11}, {"member": "Na_ad in GaS", "note": "In r²SCAN+rVV10 and rev-vdW-DF2 a carrier spreads over the cell, unlike in HSE06. At the charge 0, r²SCAN+rVV10 has another shape or spin than HSE06, and rev-vdW-DF2 starts from that.", "HSE06": 0.4, "r²SCAN+rVV10": 0.21, "rev-vdW-DF2": 0.07}, {"member": "Na_ad in GaTe", "note": "A carrier spreads over the cell, so this value depends on the cell's size. In r²SCAN+rVV10 it moves by +0.16 eV from Γ to the zone's boundary.", "HSE06": 0.28, "r²SCAN+rVV10": 0.1, "rev-vdW-DF2": -0.09}, {"member": "Na_ad in SnO", "note": "At the charge 0, r²SCAN+rVV10 has another shape or spin than HSE06, and rev-vdW-DF2 starts from that.", "HSE06": 0.72, "r²SCAN+rVV10": 0.63, "rev-vdW-DF2": 0.59}, {"member": "Na_ad in SnS", "note": "A carrier spreads over the cell, so this value depends on the cell's size. In r²SCAN+rVV10 it moves by +0.03 eV from Γ to the zone's boundary. At the charge 0, r²SCAN+rVV10 has another shape or spin than HSE06, and rev-vdW-DF2 starts from that.", "HSE06": 0.4, "r²SCAN+rVV10": 0.23, "rev-vdW-DF2": 0.17}, {"member": "Na_ad in SnSe", "note": "A carrier spreads over the cell, so this value depends on the cell's size. In r²SCAN+rVV10 it moves by +0.27 eV from Γ to the zone's boundary.", "HSE06": 0.25, "r²SCAN+rVV10": 0.11, "rev-vdW-DF2": 0.11}, {"member": "Na_ad in GeS", "note": "At the charge 0, r²SCAN+rVV10 has another shape or spin than HSE06, and rev-vdW-DF2 starts from that.", "HSE06": 0.18, "r²SCAN+rVV10": 0.02, "rev-vdW-DF2": 0.02}, {"member": "Na_ad in GeSe", "note": "At the charge 0, r²SCAN+rVV10 has another shape or spin than HSE06, and rev-vdW-DF2 starts from that.", "HSE06": 0.25, "r²SCAN+rVV10": 0.03, "rev-vdW-DF2": 0.09}, {"member": "Na_ad in MoSSe on the S face", "note": "The defect overlaps its images, so this value depends on the cell's size. In r²SCAN+rVV10 it moves by +0.17 eV from Γ to the zone's boundary. In r²SCAN+rVV10 and rev-vdW-DF2 a carrier spreads over the cell, unlike in HSE06.", "HSE06": -0.41, "r²SCAN+rVV10": -0.68, "rev-vdW-DF2": -0.49}, {"member": "Na_ad in MoSSe on the Se face", "note": "In r²SCAN+rVV10 a carrier spreads over the cell, unlike in HSE06.", "HSE06": 0.31, "r²SCAN+rVV10": 0.04, "rev-vdW-DF2": 0.14}, {"member": "Na_ad in WSSe on the S face", "note": "A carrier spreads over the cell, so this value depends on the cell's size. In r²SCAN+rVV10 it moves by +0.22 eV from Γ to the zone's boundary.", "HSE06": 0.03, "r²SCAN+rVV10": -0.25, "rev-vdW-DF2": -0.14}, {"member": "Na_ad in WSSe on the Se face", "HSE06": 0.64, "r²SCAN+rVV10": 0.41, "rev-vdW-DF2": 0.36}, {"member": "Na_ad in WTe₂", "note": "The defect overlaps its images, so this value depends on the cell's size. In r²SCAN+rVV10 it moves by +0.20 eV from Γ to the zone's boundary. In r²SCAN+rVV10 and rev-vdW-DF2 a carrier spreads over the cell, unlike in HSE06.", "HSE06": 0.36, "r²SCAN+rVV10": 0.16, "rev-vdW-DF2": 0.26}, {"member": "Na_ad in PdS₂", "HSE06": -0.31, "r²SCAN+rVV10": -0.58, "rev-vdW-DF2": -0.52}, {"member": "Na_ad in arsenene", "note": "A carrier spreads over the cell, so this value depends on the cell's size. In r²SCAN+rVV10 it moves by +0.21 eV from Γ to the zone's boundary.", "HSE06": 0.05, "r²SCAN+rVV10": -0.1, "rev-vdW-DF2": -0.11}, {"member": "Na_ad in antimonene", "note": "The defect overlaps its images, so this value depends on the cell's size. In r²SCAN+rVV10 it moves by +0.15 eV from Γ to the zone's boundary.", "HSE06": 0.08, "r²SCAN+rVV10": -0.03, "rev-vdW-DF2": -0.03}], "agreement": {"margin": 0.1, "all methods": {"on_each_member's_sign": {"agree": 20, "disagree": 2, "too_close_to_tell": 10}, "on_each_pair's_order": {"agree": 387, "disagree": 15, "too_close_to_tell": 94}}, "r²SCAN+rVV10 against HSE06": {"on_each_member's_sign": {"agree": 22, "disagree": 1, "too_close_to_tell": 9}, "on_each_pair's_order": {"agree": 427, "disagree": 0, "too_close_to_tell": 69}, "mean_difference": -0.215, "mean_absolute_difference_as_percent_of_the_mean_size": 46.3, "mean_absolute_difference_in_changes_between_members_as_percent_of_their_mean_size": 13.0}, "rev-vdW-DF2 against HSE06": {"on_each_member's_sign": {"agree": 21, "disagree": 1, "too_close_to_tell": 10}, "on_each_pair's_order": {"agree": 395, "disagree": 11, "too_close_to_tell": 90}, "mean_difference": -0.213, "mean_absolute_difference_as_percent_of_the_mean_size": 46.8, "mean_absolute_difference_in_changes_between_members_as_percent_of_their_mean_size": 19.8}}}, {"quantity": "the (+1/0) level, in eV above the middle of each method's own gap", "methods_and_checks": ["Plane-wave DFT, of single defects or pairs in free-standing monolayers, in cells of 72 to 252 sites at Γ, with no spin–orbit coupling. Each charge's lowest shape and spin was searched for, and charged cells are corrected to a lone defect. HSE06, r²SCAN+rVV10 and rev-vdW-DF2 are relaxed on their own lattices. The screened hybrid, whose exact exchange follows the sheet's screening, is a single point on HSE06's structure. X_Y is X on a site of Y, v a vacancy, ad an adatom and i an interstitial. The levels missed their lab check, by about 15% of the gap against 12 that were measured on substrates, and ordered those no better than chance. HSE06's type of doping was right in 24 of 26 cases. No formation energy was checked against a measurement."], "members": [{"member": "Na_ad in MoS₂", "note": "HSE06's gap is 2.22 eV. A carrier spreads over the cell, so this is a shallow, band-like level whose depth is mostly set by the cell's size, above all in the screened hybrid. In r²SCAN+rVV10 it moves by +0.20 eV from Γ to the zone's boundary.", "HSE06": 0.65, "screened hybrid": 0.67, "r²SCAN+rVV10": 0.51, "rev-vdW-DF2": 0.5}, {"member": "Na_ad in WS₂", "note": "HSE06's gap is 2.36 eV. A carrier spreads over the cell, so this is a shallow, band-like level whose depth is mostly set by the cell's size, above all in the screened hybrid. In r²SCAN+rVV10 it moves by +0.24 eV from Γ to the zone's boundary.", "HSE06": 0.72, "screened hybrid": 0.7, "r²SCAN+rVV10": 0.59, "rev-vdW-DF2": 0.51}, {"member": "Na_ad in WSe₂", "note": "HSE06's gap is 2.08 eV. The defect overlaps its images, so this value depends on the cell's size. In r²SCAN+rVV10 it moves by +0.14 eV from Γ to the zone's boundary. In r²SCAN+rVV10, r²SCAN+rVV10 with spin–orbit coupling and r²SCAN+rVV10 in the large cell a carrier spreads over the cell, unlike in HSE06.", "HSE06": 0.57, "screened hybrid": 0.56, "r²SCAN+rVV10": 0.47, "rev-vdW-DF2": 0.31}, {"member": "Na_ad in MoSe₂", "note": "HSE06's gap is 1.98 eV. The defect overlaps its images, so this value depends on the cell's size. In r²SCAN+rVV10 it moves by +0.12 eV from Γ to the zone's boundary. In r²SCAN+rVV10 and r²SCAN+rVV10 with spin–orbit coupling a carrier spreads over the cell, unlike in HSE06.", "HSE06": 0.51, "screened hybrid": 0.53, "r²SCAN+rVV10": 0.43, "rev-vdW-DF2": 0.37}, {"member": "Na_ad in MoTe₂", "note": "HSE06's gap is 1.57 eV. In r²SCAN+rVV10 with spin–orbit coupling a carrier spreads over the cell, unlike in HSE06.", "HSE06": 0.19, "screened hybrid": 0.29, "r²SCAN+rVV10": 0.27, "rev-vdW-DF2": 0.26}, {"member": "Na_ad in h-BN", "note": "HSE06's gap is 5.67 eV.", "HSE06": -0.12, "screened hybrid": 0.18, "r²SCAN+rVV10": -0.3, "rev-vdW-DF2": -0.31}, {"member": "Na_ad in InSe", "note": "HSE06's gap is 2.27 eV. A carrier spreads over the cell, so this is a shallow, band-like level whose depth is mostly set by the cell's size, above all in the screened hybrid. In r²SCAN+rVV10 it moves by +0.32 eV from Γ to the zone's boundary.", "HSE06": 0.76, "screened hybrid": 0.86, "r²SCAN+rVV10": 0.68, "rev-vdW-DF2": 0.38}, {"member": "Na_ad in phosphorene", "note": "HSE06's gap is 1.60 eV. The defect overlaps its images, so this value depends on the cell's size. In r²SCAN+rVV10 it moves by +0.19 eV from Γ to the zone's boundary.", "HSE06": 0.26, "screened hybrid": 0.2, "r²SCAN+rVV10": 0.05, "rev-vdW-DF2": -0.06}, {"member": "Na_ad in HfS₂", "note": "HSE06's gap is 2.18 eV. A carrier spreads over the cell, so this is a shallow, band-like level whose depth is mostly set by the cell's size, above all in the screened hybrid. In r²SCAN+rVV10 it moves by +0.05 eV from Γ to the zone's boundary.", "HSE06": 0.83, "screened hybrid": 0.86, "r²SCAN+rVV10": 0.59, "rev-vdW-DF2": 0.4}, {"member": "Na_ad in ZrS₂", "note": "HSE06's gap is 2.05 eV. A carrier spreads over the cell, so this is a shallow, band-like level whose depth is mostly set by the cell's size, above all in the screened hybrid. In r²SCAN+rVV10 it moves by +0.05 eV from Γ to the zone's boundary.", "HSE06": 0.79, "screened hybrid": 0.79, "r²SCAN+rVV10": 0.57, "rev-vdW-DF2": 0.38}, {"member": "Na_ad in ZrSe₂", "note": "HSE06's gap is 1.21 eV. A carrier spreads over the cell, so this is a shallow, band-like level whose depth is mostly set by the cell's size, above all in the screened hybrid. In r²SCAN+rVV10 it moves by +0.06 eV from Γ to the zone's boundary.", "HSE06": 0.4, "screened hybrid": 0.39, "r²SCAN+rVV10": 0.26, "rev-vdW-DF2": 0.07}, {"member": "Na_ad in PtSe₂", "note": "HSE06's gap is 1.98 eV. The defect overlaps its images, so this value depends on the cell's size. In r²SCAN+rVV10 it moves by +0.14 eV from Γ to the zone's boundary.", "HSE06": 0.43, "screened hybrid": 0.42, "r²SCAN+rVV10": 0.33, "rev-vdW-DF2": 0.23}, {"member": "Na_ad in PtS₂", "note": "HSE06's gap is 2.69 eV. At the charge 0, r²SCAN+rVV10 has another shape or spin than HSE06, and rev-vdW-DF2 starts from that.", "HSE06": 0.62, "screened hybrid": 0.58, "r²SCAN+rVV10": 0.5, "rev-vdW-DF2": 0.39}, {"member": "Na_ad in SnS₂", "note": "HSE06's gap is 2.52 eV. A carrier spreads over the cell, so this is a shallow, band-like level whose depth is mostly set by the cell's size, above all in the screened hybrid. In r²SCAN+rVV10 it moves by +0.18 eV from Γ to the zone's boundary.", "HSE06": 0.84, "screened hybrid": 0.91, "r²SCAN+rVV10": 0.59, "rev-vdW-DF2": 0.37}, {"member": "Na_ad in SnSe₂", "note": "HSE06's gap is 1.52 eV. A carrier spreads over the cell, so this is a shallow, band-like level whose depth is mostly set by the cell's size, above all in the screened hybrid. In r²SCAN+rVV10 it moves by +0.18 eV from Γ to the zone's boundary.", "HSE06": 0.4, "screened hybrid": 0.44, "r²SCAN+rVV10": 0.23, "rev-vdW-DF2": 0.04}, {"member": "Na_ad in PdSe₂", "note": "HSE06's gap is 2.21 eV.", "HSE06": 0.23, "screened hybrid": 0.14, "r²SCAN+rVV10": 0.07, "rev-vdW-DF2": 0.08}, {"member": "Na_ad in GaSe", "note": "HSE06's gap is 2.85 eV. A carrier spreads over the cell, so this is a shallow, band-like level whose depth is mostly set by the cell's size, above all in the screened hybrid. In r²SCAN+rVV10 it moves by +0.02 eV from Γ to the zone's boundary. At the charge 0, r²SCAN+rVV10 has another shape or spin than HSE06, and rev-vdW-DF2 starts from that. In the screened hybrid the charge 0 is never the lowest (negative U).", "HSE06": 0.99, "screened hybrid": 1.08, "r²SCAN+rVV10": 0.86, "rev-vdW-DF2": 0.55}, {"member": "Na_ad in GaS", "note": "HSE06's gap is 3.24 eV. In r²SCAN+rVV10, rev-vdW-DF2 and r²SCAN+rVV10 with spin–orbit coupling a carrier spreads over the cell, unlike in HSE06. At the charge 0, r²SCAN+rVV10 has another shape or spin than HSE06, and rev-vdW-DF2 starts from that.", "HSE06": 1.12, "screened hybrid": 1.13, "r²SCAN+rVV10": 0.98, "rev-vdW-DF2": 0.79}, {"member": "Na_ad in GaTe", "note": "HSE06's gap is 2.17 eV. A carrier spreads over the cell, so this is a shallow, band-like level whose depth is mostly set by the cell's size, above all in the screened hybrid. In r²SCAN+rVV10 it moves by +0.16 eV from Γ to the zone's boundary.", "HSE06": 0.66, "screened hybrid": 0.7, "r²SCAN+rVV10": 0.54, "rev-vdW-DF2": 0.34}, {"member": "Na_ad in SnO", "note": "HSE06's gap is 3.99 eV. At the charge 0, r²SCAN+rVV10 has another shape or spin than HSE06, and rev-vdW-DF2 starts from that.", "HSE06": 0.6, "screened hybrid": 0.66, "r²SCAN+rVV10": 0.58, "rev-vdW-DF2": 0.33}, {"member": "Na_ad in SnS", "note": "HSE06's gap is 2.23 eV. A carrier spreads over the cell, so this is a shallow, band-like level whose depth is mostly set by the cell's size, above all in the screened hybrid. In r²SCAN+rVV10 it moves by +0.02 eV from Γ to the zone's boundary. At the charge 0, r²SCAN+rVV10 has another shape or spin than HSE06, and rev-vdW-DF2 starts from that.", "HSE06": 0.79, "screened hybrid": 0.89, "r²SCAN+rVV10": 0.59, "rev-vdW-DF2": 0.37}, {"member": "Na_ad in SnSe", "note": "HSE06's gap is 1.60 eV. A carrier spreads over the cell, so this is a shallow, band-like level whose depth is mostly set by the cell's size, above all in the screened hybrid. In r²SCAN+rVV10 it moves by +0.27 eV from Γ to the zone's boundary. In HSE06 the charge 0 is never the lowest (negative U).", "HSE06": 0.54, "screened hybrid": 0.63, "r²SCAN+rVV10": 0.47, "rev-vdW-DF2": 0.32}, {"member": "Na_ad in GeS", "note": "HSE06's gap is 2.46 eV. At the charge 0, r²SCAN+rVV10 has another shape or spin than HSE06, and rev-vdW-DF2 starts from that.", "HSE06": 0.58, "screened hybrid": 0.52, "r²SCAN+rVV10": 0.47, "rev-vdW-DF2": 0.31}, {"member": "Na_ad in GeSe", "note": "HSE06's gap is 1.91 eV. At the charge 0, r²SCAN+rVV10 has another shape or spin than HSE06, and rev-vdW-DF2 starts from that. In HSE06 the charge 0 is never the lowest (negative U).", "HSE06": 0.5, "screened hybrid": 0.45, "r²SCAN+rVV10": 0.36, "rev-vdW-DF2": 0.14}, {"member": "Na_ad in MoSSe on the S face", "note": "HSE06's gap is 2.10 eV. The defect overlaps its images, so this value depends on the cell's size. In r²SCAN+rVV10 it moves by +0.17 eV from Γ to the zone's boundary. In the screened hybrid, r²SCAN+rVV10, rev-vdW-DF2 and r²SCAN+rVV10 with spin–orbit coupling a carrier spreads over the cell, unlike in HSE06.", "HSE06": 0.61, "screened hybrid": 0.62, "r²SCAN+rVV10": 0.47, "rev-vdW-DF2": 0.46}, {"member": "Na_ad in MoSSe on the Se face", "note": "HSE06's gap is 2.10 eV. In r²SCAN+rVV10 and r²SCAN+rVV10 with spin–orbit coupling a carrier spreads over the cell, unlike in HSE06.", "HSE06": 0.55, "screened hybrid": 0.57, "r²SCAN+rVV10": 0.46, "rev-vdW-DF2": 0.35}, {"member": "Na_ad in WSSe on the S face", "note": "HSE06's gap is 2.24 eV. A carrier spreads over the cell, so this is a shallow, band-like level whose depth is mostly set by the cell's size, above all in the screened hybrid. In r²SCAN+rVV10 it moves by +0.23 eV from Γ to the zone's boundary.", "HSE06": 0.67, "screened hybrid": 0.65, "r²SCAN+rVV10": 0.55, "rev-vdW-DF2": 0.47}, {"member": "Na_ad in WSSe on the Se face", "note": "HSE06's gap is 2.24 eV.", "HSE06": 0.56, "screened hybrid": 0.58, "r²SCAN+rVV10": 0.51, "rev-vdW-DF2": 0.27}, {"member": "Na_ad in WTe₂", "note": "HSE06's gap is 1.53 eV. The defect overlaps its images, so this value depends on the cell's size. In r²SCAN+rVV10 it moves by +0.20 eV from Γ to the zone's boundary. In r²SCAN+rVV10, rev-vdW-DF2 and r²SCAN+rVV10 with spin–orbit coupling a carrier spreads over the cell, unlike in HSE06.", "HSE06": 0.32, "screened hybrid": 0.34, "r²SCAN+rVV10": 0.28, "rev-vdW-DF2": 0.25}, {"member": "Na_ad in PdS₂", "note": "HSE06's gap is 2.19 eV.", "HSE06": 0.38, "screened hybrid": 0.36, "r²SCAN+rVV10": 0.22, "rev-vdW-DF2": 0.16}, {"member": "Na_ad in arsenene", "note": "HSE06's gap is 2.27 eV. A carrier spreads over the cell, so this is a shallow, band-like level whose depth is mostly set by the cell's size, above all in the screened hybrid. In r²SCAN+rVV10 it moves by +0.20 eV from Γ to the zone's boundary.", "HSE06": 0.4, "screened hybrid": 0.42, "r²SCAN+rVV10": 0.31, "rev-vdW-DF2": 0.15}, {"member": "Na_ad in antimonene", "note": "HSE06's gap is 1.80 eV. The defect overlaps its images, so this value depends on the cell's size. In r²SCAN+rVV10 it moves by +0.14 eV from Γ to the zone's boundary.", "HSE06": 0.21, "screened hybrid": 0.24, "r²SCAN+rVV10": 0.13, "rev-vdW-DF2": 0.0}], "agreement": {"margin": 0.1, "all methods": {"on_each_member's_sign": {"agree": 26, "disagree": 1, "too_close_to_tell": 5}, "on_each_pair's_order": {"agree": 264, "disagree": 14, "too_close_to_tell": 218}}, "screened hybrid against HSE06": {"on_each_member's_sign": {"agree": 31, "disagree": 1}, "on_each_pair's_order": {"agree": 363, "disagree": 0, "too_close_to_tell": 133}, "mean_difference": 0.025, "mean_absolute_difference_as_percent_of_the_mean_size": 8.9, "mean_absolute_difference_in_changes_between_members_as_percent_of_their_mean_size": 25.2}, "r²SCAN+rVV10 against HSE06": {"on_each_member's_sign": {"agree": 30, "disagree": 0, "too_close_to_tell": 2}, "on_each_pair's_order": {"agree": 335, "disagree": 0, "too_close_to_tell": 161}, "mean_difference": -0.123, "mean_absolute_difference_as_percent_of_the_mean_size": 23.0, "mean_absolute_difference_in_changes_between_members_as_percent_of_their_mean_size": 26.0}, "rev-vdW-DF2 against HSE06": {"on_each_member's_sign": {"agree": 27, "disagree": 0, "too_close_to_tell": 5}, "on_each_pair's_order": {"agree": 283, "disagree": 11, "too_close_to_tell": 202}, "mean_difference": -0.262, "mean_absolute_difference_as_percent_of_the_mean_size": 47.9, "mean_absolute_difference_in_changes_between_members_as_percent_of_their_mean_size": 46.7}}}, {"quantity": "the (0/-1) level, in eV above the middle of each method's own gap", "methods_and_checks": ["Plane-wave DFT, of single defects or pairs in free-standing monolayers, in cells of 72 to 252 sites at Γ, with no spin–orbit coupling. Each charge's lowest shape and spin was searched for, and charged cells are corrected to a lone defect. HSE06, r²SCAN+rVV10 and rev-vdW-DF2 are relaxed on their own lattices. The screened hybrid, whose exact exchange follows the sheet's screening, is a single point on HSE06's structure. X_Y is X on a site of Y, v a vacancy, ad an adatom and i an interstitial. The levels missed their lab check, by about 15% of the gap against 12 that were measured on substrates, and ordered those no better than chance. HSE06's type of doping was right in 24 of 26 cases. No formation energy was checked against a measurement."], "members": [{"member": "Na_ad in MoS₂", "note": "No such level was found in or near the gap."}, {"member": "Na_ad in WS₂", "note": "No such level was found in or near the gap."}, {"member": "Na_ad in WSe₂", "note": "HSE06's gap is 2.08 eV. The defect overlaps its images, so this value depends on the cell's size. In r²SCAN+rVV10 it moves by -0.14 eV from Γ to the zone's boundary. In r²SCAN+rVV10, r²SCAN+rVV10 with spin–orbit coupling and r²SCAN+rVV10 in the large cell a carrier spreads over the cell, unlike in HSE06.", "HSE06": 1.29, "screened hybrid": 1.25, "r²SCAN+rVV10": 1.24, "rev-vdW-DF2": 1.12}, {"member": "Na_ad in MoSe₂", "note": "No such level was found in or near the gap."}, {"member": "Na_ad in MoTe₂", "note": "HSE06's gap is 1.57 eV. In HSE06 and the screened hybrid the perfect sheet's own level for trapped electrons is deeper than this one or within 0.2 eV of it, so in this step the defect holds them little better, if at all. In r²SCAN+rVV10 with spin–orbit coupling a carrier spreads over the cell, unlike in HSE06. At the charge -1, r²SCAN+rVV10 has another shape or spin than HSE06, and rev-vdW-DF2 starts from that.", "HSE06": 0.75, "screened hybrid": 0.84, "r²SCAN+rVV10": 0.82}, {"member": "Na_ad in h-BN", "note": "Its ion drifted away from the sheet."}, {"member": "Na_ad in InSe", "note": "HSE06's gap is 2.27 eV. A carrier spreads over the cell at one of the two charges, so this value depends on the cell's size. In r²SCAN+rVV10 it moves by -0.29 eV from Γ to the zone's boundary. At the charge -1 the carrier is lower when spread over the cell in HSE06, where a higher state that holds it is counted.", "HSE06": 1.63, "screened hybrid": 1.58, "r²SCAN+rVV10": 1.51}, {"member": "Na_ad in phosphorene", "note": "HSE06's gap is 1.60 eV. The defect overlaps its images, so this value depends on the cell's size.", "HSE06": 1.0, "screened hybrid": 0.93}, {"member": "Na_ad in HfS₂", "note": "No such level was found in or near the gap."}, {"member": "Na_ad in ZrS₂", "note": "No such level was found in or near the gap."}, {"member": "Na_ad in ZrSe₂", "note": "No such level was found in or near the gap."}, {"member": "Na_ad in PtSe₂", "note": "HSE06's gap is 1.98 eV. The defect overlaps its images, so this value depends on the cell's size. In r²SCAN+rVV10 it moves by +0.20 eV from Γ to the zone's boundary.", "HSE06": 1.16, "screened hybrid": 1.15, "r²SCAN+rVV10": 1.06, "rev-vdW-DF2": 0.94}, {"member": "Na_ad in PtS₂", "note": "HSE06's gap is 2.69 eV. The defect overlaps its images, so this value depends on the cell's size. In r²SCAN+rVV10 it moves by +0.18 eV from Γ to the zone's boundary. In HSE06 and the screened hybrid the perfect sheet's own level for trapped electrons is deeper than this one or within 0.2 eV of it, so in this step the defect holds them little better, if at all. At the charge 0, r²SCAN+rVV10 has another shape or spin than HSE06, and rev-vdW-DF2 starts from that.", "HSE06": 1.56, "screened hybrid": 1.51, "r²SCAN+rVV10": 1.35, "rev-vdW-DF2": 1.22}, {"member": "Na_ad in SnS₂", "note": "HSE06's gap is 2.52 eV. A carrier spreads over the cell at one of the two charges, so this value depends on the cell's size.", "HSE06": 1.42, "screened hybrid": 1.44}, {"member": "Na_ad in SnSe₂", "note": "No such level was found in or near the gap."}, {"member": "Na_ad in PdSe₂", "note": "HSE06's gap is 2.21 eV.", "HSE06": 0.87, "screened hybrid": 0.87, "r²SCAN+rVV10": 0.78, "rev-vdW-DF2": 0.71}, {"member": "Na_ad in GaSe", "note": "HSE06's gap is 2.85 eV. A carrier spreads over the cell at one of the two charges, so this value depends on the cell's size. In r²SCAN+rVV10 it moves by +0.01 eV from Γ to the zone's boundary. At the charge 0, r²SCAN+rVV10 has another shape or spin than HSE06, and rev-vdW-DF2 starts from that. In the screened hybrid the charge 0 is never the lowest (negative U).", "HSE06": 0.99, "screened hybrid": 0.91, "r²SCAN+rVV10": 0.9, "rev-vdW-DF2": 1.37}, {"member": "Na_ad in GaS", "note": "HSE06's gap is 3.24 eV. In r²SCAN+rVV10, rev-vdW-DF2 and r²SCAN+rVV10 with spin–orbit coupling a carrier spreads over the cell, unlike in HSE06. At the charge 0, r²SCAN+rVV10 has another shape or spin than HSE06, and rev-vdW-DF2 starts from that. At the charge -1, r²SCAN+rVV10 has another shape or spin than HSE06, and rev-vdW-DF2 starts from that.", "HSE06": 1.2, "screened hybrid": 1.21, "r²SCAN+rVV10": 1.18, "rev-vdW-DF2": 1.15}, {"member": "Na_ad in GaTe", "note": "No such level was found in or near the gap."}, {"member": "Na_ad in SnO", "note": "HSE06's gap is 3.99 eV. At the charge 0, r²SCAN+rVV10 has another shape or spin than HSE06, and rev-vdW-DF2 starts from that.", "HSE06": 1.01, "screened hybrid": 1.18, "r²SCAN+rVV10": 1.09, "rev-vdW-DF2": 1.05}, {"member": "Na_ad in SnS", "note": "HSE06's gap is 2.23 eV. A carrier spreads over the cell at one of the two charges, so this value depends on the cell's size. In r²SCAN+rVV10 it moves by +0.08 eV from Γ to the zone's boundary. In HSE06 and the screened hybrid the perfect sheet's own level for trapped electrons is deeper than this one or within 0.2 eV of it, so in this step the defect holds them little better, if at all. At the charge 0, r²SCAN+rVV10 has another shape or spin than HSE06, and rev-vdW-DF2 starts from that.", "HSE06": 1.29, "screened hybrid": 1.29, "r²SCAN+rVV10": 1.08, "rev-vdW-DF2": 0.82}, {"member": "Na_ad in SnSe", "note": "HSE06's gap is 1.60 eV. A carrier spreads over the cell at one of the two charges, so this value depends on the cell's size. In r²SCAN+rVV10 it moves by -0.27 eV from Γ to the zone's boundary. In HSE06 the charge 0 is never the lowest (negative U).", "HSE06": 0.36, "screened hybrid": 0.21, "r²SCAN+rVV10": 0.36, "rev-vdW-DF2": 0.54}, {"member": "Na_ad in GeS", "note": "HSE06's gap is 2.46 eV. At the charge 0, r²SCAN+rVV10 has another shape or spin than HSE06, and rev-vdW-DF2 starts from that.", "HSE06": 0.64, "screened hybrid": 0.67, "r²SCAN+rVV10": 0.68, "rev-vdW-DF2": 0.83}, {"member": "Na_ad in GeSe", "note": "HSE06's gap is 1.91 eV. At the charge 0, r²SCAN+rVV10 has another shape or spin than HSE06, and rev-vdW-DF2 starts from that. In HSE06 the charge 0 is never the lowest (negative U).", "HSE06": 0.28, "screened hybrid": 0.32, "r²SCAN+rVV10": 0.42, "rev-vdW-DF2": 0.49}, {"member": "Na_ad in MoSSe on the S face", "note": "No such level was found in or near the gap."}, {"member": "Na_ad in MoSSe on the Se face", "note": "No such level was found in or near the gap."}, {"member": "Na_ad in WSSe on the S face", "note": "No such level was found in or near the gap."}, {"member": "Na_ad in WSSe on the Se face", "note": "HSE06's gap is 2.24 eV. The defect overlaps its images, so this value depends on the cell's size. In r²SCAN+rVV10 it moves by +0.12 eV from Γ to the zone's boundary. At the charge -1 the carrier is lower when spread over the cell in HSE06 and r²SCAN+rVV10, where a higher state that holds it is counted.", "HSE06": 1.53, "screened hybrid": 1.53, "r²SCAN+rVV10": 1.39, "rev-vdW-DF2": 1.18}, {"member": "Na_ad in WTe₂", "note": "HSE06's gap is 1.53 eV. The defect overlaps its images, so this value depends on the cell's size. In r²SCAN+rVV10 it moves by -0.20 eV from Γ to the zone's boundary. In HSE06 and the screened hybrid the perfect sheet's own level for trapped electrons is deeper than this one or within 0.2 eV of it, so in this step the defect holds them little better, if at all. In r²SCAN+rVV10, rev-vdW-DF2 and r²SCAN+rVV10 with spin–orbit coupling a carrier spreads over the cell, unlike in HSE06.", "HSE06": 0.9, "screened hybrid": 0.86, "r²SCAN+rVV10": 0.87, "rev-vdW-DF2": 0.79}, {"member": "Na_ad in PdS₂", "note": "HSE06's gap is 2.19 eV.", "HSE06": 1.07, "screened hybrid": 1.01, "r²SCAN+rVV10": 0.94, "rev-vdW-DF2": 0.88}, {"member": "Na_ad in arsenene", "note": "No such level was found in or near the gap."}, {"member": "Na_ad in antimonene", "note": "No such level was found in or near the gap."}], "agreement": {"margin": 0.1, "all methods": {"on_each_member's_sign": {"agree": 18, "disagree": 0}, "on_each_pair's_order": {"agree": 104, "disagree": 11, "too_close_to_tell": 38}}, "screened hybrid against HSE06": {"on_each_member's_sign": {"agree": 18, "disagree": 0}, "on_each_pair's_order": {"agree": 123, "disagree": 0, "too_close_to_tell": 30}, "mean_difference": -0.0106, "mean_absolute_difference_as_percent_of_the_mean_size": 4.8, "mean_absolute_difference_in_changes_between_members_as_percent_of_their_mean_size": 17.3}, "r²SCAN+rVV10 against HSE06": {"on_each_member's_sign": {"agree": 16, "disagree": 0}, "on_each_pair's_order": {"agree": 97, "disagree": 0, "too_close_to_tell": 23}, "mean_difference": -0.0537, "mean_absolute_difference_as_percent_of_the_mean_size": 9.2, "mean_absolute_difference_in_changes_between_members_as_percent_of_their_mean_size": 25.8}, "rev-vdW-DF2 against HSE06": {"on_each_member's_sign": {"agree": 14, "disagree": 0}, "on_each_pair's_order": {"agree": 57, "disagree": 10, "too_close_to_tell": 24}, "mean_difference": -0.0757, "mean_absolute_difference_as_percent_of_the_mean_size": 21.6, "mean_absolute_difference_in_changes_between_members_as_percent_of_their_mean_size": 65.2}}}]}